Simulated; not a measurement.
{"formula": "SrAu5Al3", "space_group": "Cmcm", "property": "Mössbauer parameters", "of": {"nucleus": "197Au"}, "method": {"name": "r²SCAN", "program": "dft", "known_error": "Those of linear gold(I) were 11 to 38% too small, and those of square-planar gold(III) up to 1.9 mm/s off, most of all where the measured one is near zero."}, "notes": ["Spin–orbit coupling is left out, which can move the gradients at and beside Au. In our tests it moved some heavy elements' by next to nothing, and Bi's in Bi₂Se₃ by over half.", "Where the asymmetry is near 1, the signs and Vzz's axis say little.", "The line was fitted to shifts from −1.47 to +2.45 mm/s, so one outside that range may be further off."], "caution": "Some of these results are doubtful; see the notes after them.", "structure": {"cell": {"a": 4.069, "b": 13.308, "c": 13.446}, "sites": [["Sr", "4c", 0, 0.17, 0.25], ["Au", "4a", 0, 0, 0], ["Au", "8f", 0, 0.1991, 0.5852], ["Au", "8f", 0, 0.474, 0.1496], ["Al", "4c", 0, 0.8955, 0.25], ["Al", "8f", 0, 0.3748, 0.5265]], "relaxed_in": "r²SCAN", "starting_structure": "a calculated one from the Alexandria database"}, "values": {"sites": {"Au1": {"isomer_shift_mm_per_s": null, "quadrupole_splitting_mm_per_s": -0.87, "Vzz_1e21_V_per_m2": -7.49, "asymmetry": 0.78, "Vzz_axis": "towards a neighbouring Au"}, "Au2": {"isomer_shift_mm_per_s": null, "quadrupole_splitting_mm_per_s": -1.86, "Vzz_1e21_V_per_m2": -15.4, "asymmetry": 0.93, "Vzz_axis": "at 39° to its shortest bond (to Al)"}, "Au3": {"isomer_shift_mm_per_s": null, "quadrupole_splitting_mm_per_s": -2.1, "Vzz_1e21_V_per_m2": -19.8, "asymmetry": 0.1, "Vzz_axis": "towards a neighbouring Au"}}}, "ground_state": {"method": "r²SCAN", "program": "dft", "energy_above_hull_meV_per_atom": 47, "magnetic_order": "none"}, "notes_on_the_results": {"notes": ["The parameters are for atoms at rest. Velocities are for the γ ray of 77.3 keV. The splitting has the sign of eQVzz, for the ground level's tabulated quadrupole moment Q of +547 mb (Stone, IAEA, INDC(NDS)-0833, 2021). A site's number counts its element's sites in the structure's order.", "At Au1 the isomer shift comes out as +2.23 mm/s.", "At Au1, a coarser mesh of k-points changes the quadrupole splitting by 0.08 mm/s.", "At Au2 the isomer shift comes out as +4.84 mm/s.", "At Au3 the isomer shift comes out as +3.22 mm/s.", "By Löwdin's projections in the DFT code, Au1's d orbitals hold 9.63 electrons, and dxy + dx²−y² − (dxz + dyz)/2 − dz² is 0.00, with z along the axis of Vzz; Au2's d orbitals hold 9.62 electrons, and dxy + dx²−y² − (dxz + dyz)/2 − dz² is +0.02, with z along the axis of Vzz; Au3's d orbitals hold 9.62 electrons, and dxy + dx²−y² − (dxz + dyz)/2 − dz² is +0.05, with z along the axis of Vzz. These counts move charge from anions to cations, so they compare only between sites with like neighbours, and to about 0.03 electron. A positive imbalance makes Vzz more positive, but uneven p orbitals, which aren't counted, often outweigh it.", "The isomer shift is against a source in Pt, from the density at the nucleus by a straight line that is fitted to the measured shifts of 12 sites. It misses those by nearly a fifth of their range, so the shift isn't given as a value."]}, "run_times": {"this_property": ["r²SCAN single point with electric field gradients (18 atoms, 576 k-points): 3.9 min on 4 vCPUs (Intel Xeon).", "r²SCAN single point with electric field gradients on a coarser k-mesh as a check (18 atoms, 240 k-points): 1.8 min on 4 vCPUs (Intel Xeon).", "r²SCAN single point (18 atoms, 240 k-points): 20 s on 16 vCPUs (Intel Xeon).", "Together these used 28 vCPU-minutes."]}}